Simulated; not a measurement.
{"formula": "TaNbO5", "space_group": "Pnma", "property": "phonon spectrum", "method": {"name": "harmonic phonons by finite displacements in r²SCAN", "program": "Our DFT code for the forces and phonopy 4.13 for the interpolation, with our own scripts for the force constants and sums", "known_error": "In our tests of r²SCAN, 11 of 136 crystals with a measured structure had an imaginary mode, and in 7 crystals whose lowest mode was at 20i to 73i cm⁻¹, VASP's lay within 9 cm⁻¹ of it."}, "notes": ["The force constants are from frozen waves at 8 distinct wavevectors, on a superlattice that is at least 11 Å across.", "The LO–TO splitting is from Born charges and ε∞ found by perturbation theory in our DFT code with r²SCAN.", "The optical frequencies at Γ are without the shift of the longitudinal modes.", "The zone's boundary is listed only where a wave doubles the cell.", "The dispersion's lines are in the reciprocal axes of the conventional cell, and run from Γ up to the wave that doubles the primitive cell. A point with * is interpolated, which is least sure for the lowest branches, and can make a real mode imaginary. At ζ = 0 the longitudinal modes have their shift for that direction.", "A negative frequency is an imaginary one.", "Wavevectors q are in the reciprocal axes of the conventional cell.", "The values leave out spin–orbit coupling.", "The remaining notes are on the crystal's structure and ground state.", "Another structure of this formula, one from our own calculations in space group P-1, lies 87 meV per atom below the crystal.", "The gap in r²SCAN is typically 20 to 30% too narrow, by our tests."], "caution": "Some of these results are doubtful; see the notes after them.", "structure": {"cell": {"a": 12.286, "b": 5.707, "c": 7.137}, "sites": [["Ta", "4c", 0.1552, 0.25, 0.4679], ["Nb", "4c", 0.4448, 0.25, 0.6501], ["O", "4a", 0, 0, 0], ["O", "4c", 0.0772, 0.25, 0.6899], ["O", "4c", 0.3037, 0.25, 0.5183], ["O", "8d", 0.1198, 0.511, 0.3323]], "relaxed_in": "r²SCAN", "starting_structure": "a calculated one from the Materials Project"}, "values": {"has_imaginary_modes": true, "most_imaginary_frequency_cm-1": -23, "most_imaginary_at": "q = (1/2, 0, 1/2)", "highest_frequency_cm-1": 1028, "optical_frequencies_at_gamma_cm-1": [-17, -13, 51, 55, 60, 72, 74, 77, 89, 103, 108, 114, 119, 129, 130, 130, 157, 167, 167, 168, 169, 183, 185, 194, 196, 199, 200, 231, 239, 250, 250, 254, 256, 264, 264, 264, 271, 291, 296, 296, 297, 299, 300, 305, 317, 321, 323, 323, 330, 336, 338, 340, 348, 358, 361, 366, 375, 378, 383, 389, 418, 521, 521, 610, 619, 666, 669, 690, 707, 710, 713, 719, 720, 724, 946, 973, 973, 1008, 1012, 1021, 1021], "highest_longitudinal_frequency_at_gamma_cm-1": 1023, "frequencies_at_zone_boundary_cm-1": {"q = (1/2, 0, 1/2)": [-23, -23, 45, 45, 55, 55, 71, 71, 74, 74, 85, 85, 89, 89, 117, 117, 134, 134, 146, 146, 147, 147, 180, 180, 194, 194, 204, 204, 207, 207, 238, 238, 247, 247, 253, 253, 267, 267, 267, 267, 281, 281, 287, 287, 303, 303, 307, 307, 311, 311, 337, 337, 350, 350, 356, 356, 361, 361, 373, 373, 398, 398, 400, 400, 523, 523, 640, 640, 678, 678, 701, 701, 712, 712, 718, 718, 947, 947, 961, 961, 1006, 1006, 1028, 1028], "q = (0, 0, 1/2)": [-22, -22, 42, 42, 60, 60, 70, 70, 76, 76, 78, 78, 92, 92, 116, 116, 122, 122, 157, 157, 160, 160, 163, 163, 194, 194, 199, 199, 225, 225, 230, 230, 242, 242, 256, 256, 257, 257, 271, 271, 275, 275, 291, 291, 305, 305, 306, 306, 334, 334, 336, 336, 345, 345, 357, 357, 359, 359, 374, 374, 385, 385, 407, 407, 523, 523, 648, 648, 668, 668, 704, 704, 712, 712, 718, 718, 946, 946, 962, 962, 1006, 1006, 1028, 1028], "q = (1/2, 0, 0)": [-15, -15, 39, 39, 43, 43, 64, 64, 73, 73, 86, 86, 95, 95, 107, 107, 116, 116, 156, 156, 168, 168, 169, 169, 189, 189, 193, 193, 196, 196, 245, 245, 248, 248, 259, 259, 262, 262, 269, 269, 292, 292, 295, 295, 305, 305, 317, 317, 325, 325, 337, 337, 344, 344, 345, 345, 359, 359, 371, 371, 380, 380, 418, 418, 521, 521, 622, 622, 676, 676, 711, 711, 718, 718, 720, 720, 940, 940, 977, 977, 1009, 1009, 1023, 1023], "q = (0, 1/2, 0)": [52, 52, 69, 69, 72, 72, 92, 92, 111, 111, 112, 112, 144, 144, 145, 145, 150, 150, 157, 157, 175, 175, 182, 182, 201, 201, 210, 210, 229, 229, 229, 229, 248, 248, 251, 251, 262, 262, 263, 263, 272, 272, 286, 286, 295, 295, 307, 307, 310, 310, 315, 315, 339, 339, 341, 341, 365, 365, 382, 382, 382, 382, 390, 390, 592, 592, 621, 621, 667, 667, 693, 693, 720, 720, 722, 722, 968, 968, 979, 979, 1000, 1000, 1008, 1008], "q = (0, 1/2, 1/2)": [52, 52, 59, 59, 59, 59, 76, 76, 109, 109, 122, 122, 142, 142, 146, 146, 152, 152, 152, 152, 176, 176, 178, 178, 190, 190, 201, 201, 229, 229, 230, 230, 243, 243, 245, 245, 270, 270, 275, 275, 275, 275, 285, 285, 290, 290, 312, 312, 313, 313, 329, 329, 339, 339, 349, 349, 355, 355, 361, 361, 380, 380, 385, 385, 590, 590, 591, 591, 668, 668, 691, 691, 722, 722, 724, 724, 959, 959, 980, 980, 997, 997, 1011, 1011], "q = (1/2, 1/2, 0)": [59, 59, 59, 59, 84, 84, 84, 84, 109, 109, 109, 109, 138, 138, 138, 138, 153, 153, 153, 153, 189, 189, 189, 189, 211, 211, 211, 211, 226, 226, 226, 226, 236, 236, 236, 236, 268, 268, 268, 268, 287, 287, 287, 287, 294, 294, 294, 294, 311, 311, 311, 311, 345, 345, 345, 345, 372, 372, 372, 372, 386, 386, 386, 386, 603, 603, 603, 603, 683, 683, 683, 683, 721, 721, 721, 721, 973, 973, 973, 973, 1005, 1005, 1005, 1005], "q = (1/2, 1/2, 1/2)": [64, 64, 64, 64, 72, 72, 72, 72, 99, 99, 99, 99, 150, 150, 150, 150, 156, 156, 156, 156, 171, 171, 171, 171, 206, 206, 206, 206, 219, 219, 219, 219, 246, 246, 246, 246, 270, 270, 270, 270, 288, 288, 288, 288, 306, 306, 306, 306, 315, 315, 315, 315, 339, 339, 339, 339, 362, 362, 362, 362, 383, 383, 383, 383, 590, 590, 590, 590, 680, 680, 680, 680, 723, 723, 723, 723, 968, 968, 968, 968, 1006, 1006, 1006, 1006]}, "dispersion_cm-1": {"(ζ, 0, 0)": {"ζ = 0": [-17, -13, 0, 0, 0, 51, 55, 62, 72, 74, 77, 89, 103, 108, 114, 119, 129, 130, 130, 157, 167, 167, 168, 171, 183, 185, 194, 195, 199, 200, 231, 239, 250, 250, 256, 260, 264, 264, 267, 282, 291, 297, 297, 299, 300, 305, 317, 321, 323, 323, 330, 336, 338, 340, 348, 348, 358, 361, 366, 375, 379, 383, 418, 419, 521, 521, 619, 626, 666, 690, 707, 710, 713, 719, 720, 724, 935, 946, 973, 978, 1008, 1013, 1021, 1021], "ζ = 1/4*": [-17, -12, 19, 23, 39, 52, 56, 57, 72, 74, 79, 94, 99, 108, 108, 109, 110, 142, 144, 150, 157, 166, 174, 178, 182, 188, 195, 196, 197, 198, 235, 241, 248, 251, 257, 260, 262, 264, 267, 284, 285, 292, 296, 298, 299, 309, 317, 319, 324, 324, 335, 336, 338, 342, 347, 348, 358, 361, 366, 375, 379, 381, 418, 419, 521, 521, 620, 624, 669, 684, 710, 712, 712, 719, 720, 723, 936, 944, 975, 978, 1008, 1011, 1022, 1022], "ζ = 1/2": [-15, -15, 39, 39, 43, 43, 64, 64, 73, 73, 86, 86, 95, 95, 107, 107, 116, 116, 156, 156, 168, 168, 169, 169, 189, 189, 193, 193, 196, 196, 245, 245, 248, 248, 259, 259, 262, 262, 269, 269, 292, 292, 295, 295, 305, 305, 317, 317, 325, 325, 337, 337, 344, 344, 345, 345, 359, 359, 371, 371, 380, 380, 418, 418, 521, 521, 622, 622, 676, 676, 711, 711, 718, 718, 720, 720, 940, 940, 977, 977, 1009, 1009, 1023, 1023]}, "(0, ζ, 0)": {"ζ = 0": [-17, 0, 0, 0, 12, 51, 55, 60, 72, 74, 77, 89, 103, 114, 119, 129, 130, 130, 157, 167, 167, 168, 169, 177, 185, 194, 195, 199, 200, 231, 232, 250, 250, 254, 256, 261, 264, 264, 265, 271, 291, 296, 297, 299, 300, 305, 317, 321, 323, 323, 330, 334, 336, 338, 340, 348, 358, 361, 366, 375, 378, 383, 389, 418, 521, 610, 619, 629, 666, 669, 690, 707, 713, 719, 720, 724, 946, 946, 973, 973, 1008, 1012, 1021, 1021], "ζ = 1/4*": [32, 43, 50, 53, 73, 82, 85, 93, 93, 94, 95, 106, 115, 119, 120, 130, 145, 147, 164, 167, 169, 178, 182, 184, 199, 205, 205, 207, 207, 212, 237, 239, 240, 249, 251, 251, 255, 259, 266, 268, 274, 286, 288, 288, 298, 301, 301, 310, 327, 331, 332, 336, 338, 340, 340, 347, 364, 364, 369, 370, 373, 377, 387, 412, 549, 615, 616, 625, 666, 668, 687, 703, 714, 719, 724, 725, 952, 958, 974, 975, 1005, 1006, 1016, 1019], "ζ = 1/2": [52, 52, 69, 69, 72, 72, 92, 92, 111, 111, 112, 112, 144, 144, 145, 145, 150, 150, 157, 157, 175, 175, 182, 182, 201, 201, 210, 210, 229, 229, 229, 229, 248, 248, 251, 251, 262, 262, 263, 263, 272, 272, 286, 286, 295, 295, 307, 307, 310, 310, 315, 315, 339, 339, 341, 341, 365, 365, 382, 382, 382, 382, 390, 390, 592, 592, 621, 621, 667, 667, 693, 693, 720, 720, 722, 722, 968, 968, 979, 979, 1000, 1000, 1008, 1008]}, "(0, 0, ζ)": {"ζ = 0": [-17, -13, 0, 0, 0, 51, 55, 60, 72, 74, 77, 89, 103, 108, 114, 119, 130, 130, 130, 157, 167, 167, 169, 175, 183, 185, 195, 199, 200, 206, 231, 239, 250, 251, 254, 264, 264, 265, 271, 288, 291, 296, 297, 297, 300, 305, 317, 318, 321, 323, 330, 336, 338, 340, 348, 358, 361, 361, 366, 376, 378, 383, 389, 425, 521, 521, 610, 666, 668, 669, 707, 710, 713, 719, 720, 724, 936, 946, 973, 974, 1008, 1012, 1021, 1023], "ζ = 1/4*": [-19, -18, 19, 42, 45, 49, 57, 70, 73, 76, 81, 81, 100, 102, 110, 113, 133, 137, 142, 146, 151, 153, 173, 178, 178, 202, 205, 205, 208, 210, 237, 239, 239, 244, 256, 257, 258, 264, 279, 280, 280, 282, 294, 298, 302, 302, 305, 322, 324, 330, 333, 339, 341, 346, 348, 354, 356, 365, 373, 376, 377, 387, 392, 420, 522, 522, 626, 663, 666, 669, 705, 710, 713, 715, 716, 720, 941, 942, 969, 970, 1003, 1015, 1022, 1027], "ζ = 5/12*": [-23, -21, 33, 50, 54, 64, 67, 67, 70, 74, 84, 87, 88, 94, 115, 116, 119, 131, 148, 154, 156, 158, 166, 173, 188, 199, 200, 204, 215, 220, 231, 240, 241, 245, 251, 257, 258, 260, 265, 274, 275, 280, 289, 292, 303, 304, 306, 310, 331, 335, 336, 337, 343, 349, 354, 354, 358, 362, 374, 374, 382, 387, 401, 412, 523, 523, 641, 654, 667, 669, 704, 706, 711, 713, 717, 719, 945, 946, 963, 964, 1004, 1009, 1027, 1028], "ζ = 1/2": [-22, -22, 42, 42, 60, 60, 70, 70, 76, 76, 78, 78, 92, 92, 116, 116, 122, 122, 157, 157, 160, 160, 163, 163, 194, 194, 199, 199, 225, 225, 230, 230, 242, 242, 256, 256, 257, 257, 271, 271, 275, 275, 291, 291, 305, 305, 306, 306, 334, 334, 336, 336, 345, 345, 357, 357, 359, 359, 374, 374, 385, 385, 407, 407, 523, 523, 648, 648, 668, 668, 704, 704, 712, 712, 718, 718, 946, 946, 962, 962, 1006, 1006, 1028, 1028]}}, "density_of_states": {"bin_width_cm-1": 100, "percent_of_modes": [13, 18, 23, 21, 1, 2, 6, 6, 0, 5, 4], "percent_imaginary": 0.3}, "mean_frequency_cm-1": null, "zero_point_energy_meV_per_atom": null, "vibrational_entropy_J_per_K_mol_atoms": null, "isochoric_heat_capacity_J_per_K_mol_atoms": null}, "ground_state": {"method": "r²SCAN", "program": "our DFT code", "energy_above_hull_meV_per_atom": 89, "magnetic_order": "none"}, "notes_on_the_results": {"notes": ["There are imaginary modes at 4 of the 8 wavevectors that were calculated. The lowest calculated mode is 23i cm⁻¹ at q = (1/2, 0, 1/2). It has 75% of its kinetic energy on O and 22% on Ta. O moves furthest. So the crystal would probably distort at 0 K, unless zero-point motion prevents it. Heat can make such a structure stable, which harmonic phonons can't show.", "The sums over the modes don't count as values, since they need every mode to be real. With every imaginary mode, which is 0.3% of all, taken as a real one of the same size, the sums over the zone give a mean frequency of 361 cm⁻¹, a zero-point energy of 67.1 meV per atom, and at 298 K an entropy of 22.2 and a heat capacity of 19.0 J/(K·mol of atoms). The lowest gap in the spectrum runs from 425 to 521 cm⁻¹."]}, "run_times": {"this_property": ["Our DFT code, r²SCAN single point (28 atoms, 32 k-points): 32 s on 4 vCPUs (AMD EPYC).", "Our DFT code, r²SCAN single point, 112 runs: from 10 s (28 atoms, 32 k-points) to 31 s (56 atoms, 16 k-points) on 16 vCPUs, summing to 38 min.", "Our DFT code, r²SCAN DFPT permittivity and Born charges with their ground state (28 atoms, 36 k-points, further k-points of its own for the field's response): 4 s on one H100 GPU.", "phonopy, phonon spectrum and thermal properties from given force constants (28 atoms): 11 s on 4 vCPUs (Intel Xeon).", "phonopy, phonon density of states from given force constants (28 atoms): 2 s on 4 vCPUs (Intel Xeon).", "phonopy, phonon dispersion from given force constants (28 atoms): 2 s on 4 vCPUs (Intel Xeon).", "Together these used 10 vCPU-hours and 4 s of an H100."]}}